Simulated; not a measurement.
{"formula": "Na2PtC2", "space_group": "P-3m1", "property": "orbital make-up of the electronic states", "method": {"name": "r²SCAN, with Löwdin's projections of the states", "program": "our DFT code", "known_error": "In our tests on 61 crystals, our DFT code and VASP agreed within 0.05 eV on a centre and 1 point on a share nine times in ten, but another choice of orbitals often changes a share by 10 to 60% of itself, and typically moves a centre by 0.1 eV, or by 0.3 for an early metal's d and 0.7 for a metal's p."}, "notes": ["Our DFT code projects the states on free atoms' orbitals, made orthogonal by Löwdin's method, and our own script averages over energy, so counts and shares are approximate.", "A shell's centre is the mean energy of the middle 80% of its filled states, over all its element's atoms, and its marks are the means around their 10% and 90% points. Its count includes its share of the bonds, so a formally empty shell has one too.", "Energies are from the valence-band top, and states are counted down to −12 eV, or −17 for C 2p. A shell may have gaps between its marks, so its centre is a mean and needn't be a level. Weight in a distant band can pull a mark far out, and the centre too.", "The shares of the highest filled and the lowest empty state are means over any states that are degenerate with them. Those within 0.3 eV can differ, since a flatter band nearby can outweigh that state.", "These states are calculated without spin–orbit coupling, which would split Pt 5d, and could mix or swap the make-up of the band edges.", "The remaining notes are on the crystal's structure and ground state.", "The ground state's two gaps alone don't show whether spin–orbit coupling has inverted the bands.", "In an intermetallic compound, boride, carbide or silicide of a transition metal, the gap in r²SCAN can be too wide as well as too narrow.", "With spin–orbit coupling a gap in r²SCAN is usually too narrow, unless the bands are inverted, so it needn't be nearer the real one than the gap without."], "caution": "Some of these results are doubtful; see the notes after them.", "structure": {"cell": {"a": 4.484, "c": 5.189}, "sites": [["Na", "2d", "1/3", "2/3", 0.272], ["Pt", "1a", 0, 0, 0], ["C", "2c", 0, 0, 0.3781]], "relaxed_in": "r²SCAN", "starting_structure": "a calculated one from the Materials Project"}, "values": {"filled_shells": {"Pt 5d": {"electrons_per_atom": 9.0, "centre_eV": -2.05, "lower_mark_eV": -5.0, "upper_mark_eV": -0.9}, "C 2p": {"electrons_per_atom": 3.3, "centre_eV": -4.12, "lower_mark_eV": -9.6, "upper_mark_eV": -1.2}}, "shares_within_0.3_eV_of_the_valence_band_top_percent": {"Pt 5d": 60, "C 2p": 39, "the rest": 2}, "shares_within_0.3_eV_of_the_conduction_band_bottom_percent": {"C 2p": 37, "Pt 5d": 7, "the rest": 56}, "shares_of_the_highest_filled_state_percent": {"Pt 5d": 60, "C 2p": 40, "the rest": 1}, "shares_of_the_lowest_empty_state_percent": {"C 2p": 38, "the rest": 62}}, "ground_state": {"method": "r²SCAN", "program": "our DFT code", "energy_above_hull_meV_per_atom": 0, "magnetic_order": "none"}, "notes_on_the_results": {"notes": ["The rest of the states lies in shells that aren't named, such as most elements' outer s, or in no orbital, as between the atoms. At the conduction-band bottom it is so large that the named shells are a poor description. Most metals' empty p shells aren't projected on, so their neighbours' counts and shares take in part of that weight."]}, "run_times": {"this_property": ["Our DFT code, r²SCAN single point with density of states (5 atoms, 384 k-points, 2,156-point k-mesh for the density of states): 12 s on 4 vCPUs (AMD EPYC)."]}}